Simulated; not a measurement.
{"material": "amorphous Sn₅₄Zn₄₆ oxide", "family": "amorphous oxide semiconductors", "design": {"base": "Sn", "second": "Zn", "second_percent": 46, "third": null, "third_percent": 0, "fourth": null, "fourth_percent": 0}, "nominal_atomic_percent": {"O": 60.63, "Sn": 21.26, "Zn": 18.11}, "method": "One cell of this glass, which learned potentials quenched from the melt and DFT then relaxed. One cell's values scatter about the glass's. Springs kept the hot anions from pairing. So fast a quench leaves more disorder than a real glass has, and the composition may really crystallise or unmix. VASP then calculated the cells in r²SCAN+rVV10 at one k-point, without spin. A cell counts as relaxed if no force is over 0.15 eV/Å. A learned potential proposes how the ions follow a strain or a field, and directions in which it slides are pinned. That can leave one cell's modulus a fifth too high. The moduli are Voigt's averages, an upper bound. Neighbours are counted within 1.32 times the cation's usual distance to its three nearest anions, and their means are over the cations. The mean bond length averages each kind of bond's median. The formation energy is from the elements' crystals and molecules, whose runs had their own cutoff and k-meshes, with no correction. The electrons' responses are plain r²SCAN's. The spectrum is of independent electrons on a finer mesh, with the empty bands raised by HSE06's shift. Tauc's line is fitted where α is 30,000 to 200,000 per cm, and no gap is given where it ends well below the cells' lowest transitions. The index is at 633 nm, from ε∞ in a finite field, with that spectrum's dispersion.", "check_against_measurements": {"summary": "Against measurements on dense films and bulk glasses of oxides and oxynitrides, this method's mean error, and its root-mean-square error in a change, were: density 1% low and 5% (45 cases); Young's modulus 18% low and 21% (29 cases); index 1% high and 3% (34 cases); dielectric constant κ 3% low and 37% (76 cases); Tauc gap 13% low and 23% (31 cases, and 1 with no value). Over amorphous materials of all sorts, they were 1% high and 2% for 50 bond lengths, and 1% high and 13% for 53 coordination numbers. No formation energy or thermal conductivity was compared.", "properties": {"density": {"bar": "met", "least_change_taken_as_resolved": "12%"}, "Young's modulus": {"bar": "missed, with an error in a change of 21% (23% among films), against a bar of 11% and 64% for predicting no change", "least_change_taken_as_resolved": "26%"}, "refractive index": {"bar": "missed, with an error in a change of 4.1% among films, against a bar of 3.5% and 19% for predicting no change", "least_change_taken_as_resolved": "7%"}, "dielectric constant κ": {"bar": "missed, with an error in a change of 37% (45% among films), against a bar of 15% and 90% for predicting no change", "least_change_taken_as_resolved": "57%"}, "mean bond length": {"bar": "missed, with an error in a change of 2.7% among films, against a bar of 2% and 22% for predicting no change", "least_change_taken_as_resolved": "4%"}, "mean coordination number": {"bar": "missed, with an error in a change of 13% (15% among films), against a bar of 10% and 69% for predicting no change", "least_change_taken_as_resolved": "17%"}}}, "atoms_in_the_cell": {"O": 60, "Sn": 21, "Zn": 18}, "density_g_per_cm3": 6.188, "youngs_modulus_gpa": 108.75, "mean_coordination": 5.103, "mean_bond_length_angstrom": 2.031, "formation_energy_ev_per_atom": -1.686, "bulk_modulus_gpa": 94.694, "shear_modulus_gpa": 41.552, "failures": [], "structure_from_the_learned_potential": {"cubic_cell_side_angstrom": 10.758, "positions_angstrom": {"O": [[1.808, 1.15, 7.795], [5.12, 1.249, 8.464], [1.449, 9.621, 1.594], [1.726, 6.958, 2.597], [3.806, 0.73, 5.85], [6.227, 10.265, 1.222], [8.859, 8.928, 0.729], [3.177, 3.68, 7.612], [5.208, 9.291, 8.956], [1.096, 1.536, 2.171], [8.767, 5.409, 3.064], [6.655, 6.889, 9.466], [7.788, 2.378, 3.054], [10.135, 2.17, 4.257], [10.392, 6.61, 0.772], [10.397, 2.968, 9.657], [9.747, 5.838, 8.885], [1.119, 4.733, 3.831], [3.11, 4.551, 1.818], [2.631, 9.321, 7.481], [9.369, 10.667, 2.874], [0.344, 0.299, 10.367], [2.502, 2.427, 10.25], [5.378, 9.101, 6.316], [2.883, 10.275, 9.973], [4.912, 2.256, 3.785], [3.576, 7.375, 0.508], [5.797, 2.27, 0.349], [3.944, 9.559, 3.333], [4.698, 4.537, 10.039], [8.802, 1.738, 0.74], [1.362, 4.951, 9.828], [10.277, 7.373, 4.181], [0.711, 8.355, 9.573], [6.775, 5.286, 4.853], [6.097, 4.266, 2.363], [10.657, 4.056, 1.615], [4.611, 6.906, 3.301], [7.87, 9.034, 8.565], [6.803, 10.646, 3.771], [10.664, 3.12, 7.206], [7.69, 2.143, 5.725], [9.447, 4.969, 5.732], [10.109, 10.662, 8.057], [7.388, 7.752, 3.302], [7.356, 4.068, 8.088], [1.864, 2.482, 5.133], [3.751, 1.235, 1.667], [2.873, 6.711, 8.723], [3.701, 4.69, 5.119], [1.259, 5.471, 6.897], [7.934, 7.408, 6.493], [8.067, 4.6, 0.132], [5.131, 6.373, 7.142], [5.571, 3.233, 6.237], [7.631, 1.123, 9.012], [0.08, 8.04, 7.001], [8.749, 9.929, 5.452], [2.816, 7.188, 5.322], [0.993, 9.995, 4.893]], "Sn": [[0.2, 3.679, 5.327], [7.38, 3.09, 1.205], [4.295, 10.434, 7.475], [1.243, 10.139, 8.682], [3.735, 2.724, 5.736], [8.576, 0.859, 4.521], [2.104, 0.68, 0.646], [6.289, 7.961, 7.764], [3.138, 5.574, 10.635], [8.503, 6.524, 4.74], [1.436, 3.005, 8.564], [10.084, 4.797, 10.603], [10.624, 6.014, 2.676], [6.599, 3.325, 4.373], [5.078, 0.317, 2.834], [3.237, 5.787, 6.862], [7.796, 9.478, 2.343], [0.747, 6.719, 8.402], [9.172, 9.103, 7.105], [9.452, 1.164, 9.66], [2.981, 5.842, 3.647]], "Zn": [[9.975, 2.122, 2.246], [4.358, 2.653, 9.566], [8.01, 7.908, 10.212], [1.718, 0.622, 5.854], [1.04, 8.121, 5.251], [6.571, 5.009, 9.624], [6.822, 2.151, 7.546], [6.173, 0.356, 10.141], [4.502, 3.112, 1.763], [6.321, 6.148, 2.86], [6.348, 4.99, 6.746], [0.059, 8.592, 0.636], [4.513, 8.337, 4.751], [1.628, 3.359, 2.305], [0.594, 10.448, 3.148], [9.181, 4.435, 7.581], [3.612, 8.453, 9.686], [2.992, 8.426, 2.059]]}}, "structure_relaxed_by_dft": {"cubic_cell_side_angstrom": 10.75, "positions_angstrom": {"O": [[1.814, 1.142, 7.793], [5.112, 1.251, 8.439], [1.46, 9.613, 1.597], [1.726, 6.94, 2.556], [3.805, 0.726, 5.835], [6.209, 10.255, 1.228], [8.854, 8.951, 0.73], [3.165, 3.681, 7.6], [5.217, 9.297, 8.949], [1.096, 1.531, 2.176], [8.748, 5.41, 3.051], [6.662, 6.88, 9.46], [7.775, 2.378, 3.058], [10.127, 2.188, 4.262], [10.351, 6.612, 0.765], [10.387, 2.953, 9.66], [9.736, 5.83, 8.872], [1.117, 4.739, 3.833], [3.106, 4.546, 1.818], [2.634, 9.3, 7.473], [9.365, 10.665, 2.881], [0.345, 0.291, 10.362], [2.504, 2.417, 10.244], [5.384, 9.09, 6.311], [2.885, 10.264, 9.964], [4.908, 2.258, 3.789], [3.606, 7.363, 0.5], [5.787, 2.256, 0.346], [3.937, 9.551, 3.343], [4.688, 4.533, 10.033], [8.786, 1.721, 0.747], [1.355, 4.946, 9.822], [10.274, 7.369, 4.172], [0.706, 8.343, 9.564], [6.766, 5.297, 4.856], [6.087, 4.264, 2.359], [10.652, 4.056, 1.616], [4.609, 6.905, 3.278], [7.885, 9.018, 8.566], [6.796, 10.651, 3.775], [10.658, 3.121, 7.213], [7.679, 2.156, 5.727], [9.429, 4.966, 5.725], [10.108, 10.655, 8.043], [7.381, 7.759, 3.304], [7.345, 4.047, 8.098], [1.865, 2.488, 5.127], [3.744, 1.232, 1.668], [2.865, 6.703, 8.707], [3.696, 4.684, 5.104], [1.254, 5.472, 6.86], [7.932, 7.415, 6.481], [8.063, 4.579, 0.131], [5.128, 6.376, 7.142], [5.561, 3.249, 6.24], [7.621, 1.099, 9.002], [0.089, 8.034, 6.993], [8.72, 9.948, 5.463], [2.818, 7.178, 5.308], [0.979, 9.989, 4.897]], "Sn": [[0.207, 3.692, 5.337], [7.366, 3.077, 1.206], [4.292, 10.424, 7.459], [1.244, 10.122, 8.675], [3.736, 2.721, 5.727], [8.567, 0.879, 4.517], [2.102, 0.675, 0.648], [6.298, 7.958, 7.763], [3.131, 5.566, 10.634], [8.495, 6.524, 4.734], [1.437, 2.991, 8.567], [10.073, 4.79, 10.593], [10.614, 6.01, 2.666], [6.589, 3.339, 4.375], [5.068, 0.319, 2.843], [3.239, 5.777, 6.85], [7.784, 9.483, 2.345], [0.743, 6.706, 8.386], [9.175, 9.098, 7.094], [9.439, 1.153, 9.66], [2.98, 5.842, 3.637]], "Zn": [[9.967, 2.121, 2.246], [4.364, 2.644, 9.559], [8.03, 7.888, 10.215], [1.706, 0.626, 5.845], [1.054, 8.117, 5.244], [6.559, 5.001, 9.628], [6.814, 2.141, 7.542], [6.157, 0.32, 10.119], [4.489, 3.107, 1.764], [6.327, 6.148, 2.847], [6.351, 4.992, 6.758], [0.062, 8.599, 0.64], [4.533, 8.32, 4.743], [1.622, 3.352, 2.336], [0.593, 10.441, 3.146], [9.159, 4.426, 7.577], [3.613, 8.442, 9.665], [3.004, 8.416, 2.05]]}}, "run_times": ["melt and quench on the learned potential PET-MAD-S 1.6 (with VASP's single points, to correct its pressure), 4 runs (99 atoms): 2,059 to 3,746 s each on 16 vCPUs (AMD EPYC, Intel Xeon).", "r²SCAN+rVV10 relaxation in VASP, 6 runs (99 atoms): 673 to 1,259 s each on 16 vCPUs (AMD EPYC, Intel Xeon).", "r²SCAN response to a field in VASP, 4 runs (99 atoms): 1,350 to 4,463 s each on 16 vCPUs (AMD EPYC, Intel Xeon).", "r²SCAN+rVV10 force constants in VASP, 4 runs (99 atoms): 1,572 to 2,468 s each on 16 vCPUs (AMD EPYC, Intel Xeon).", "r²SCAN+rVV10 elastic constants in VASP, 6 runs (99 atoms): 2,175 to 3,439 s each on 16 vCPUs (AMD EPYC, Intel Xeon).", "HSE06 levels in VASP, 4 runs (99 atoms): 197 to 436 s each on 16 vCPUs (AMD EPYC, Intel Xeon).", "r²SCAN optical spectrum in VASP, 4 runs (99 atoms): 1,333 to 1,905 s each on 16 vCPUs (AMD EPYC, Intel Xeon).", "melt and quench on the learned potential PET-MAD-S 1.6, 2 runs (99 atoms): 8,709 to 11,891 s each on 4 vCPUs (AMD EPYC)."]}